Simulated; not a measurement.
{"material": "amorphous SiO₂/largely crystalline HfO₂ with an oxide layer of 75% Y and 25% P", "family": "dipole layers between amorphous silica and largely crystalline hafnia", "design": {"dopant": "P", "codopant": "Y", "share": 75}, "added_cations_1e14_per_cm2": {"P": 1.81, "Y": 5.44}, "method": "Learned potentials made this structure. NEP89 quenched the two films, and PET-MAD relaxed them, and then, with every mass set to 25 u, melted the middle of the stack at 5000 K, held it at 3200 K for 4.5 ps, cooled it to 1400 K in 9 ps and then to 100 K, and relaxed it. r²SCAN at 500 eV (PAW, Γ point, dipole correction) then relaxed it for up to 12 steps, towards 0.12 eV/Å. Atoms tagged 0 stayed where the potentials put them, and those tagged 2 moved as one body. The undoped stacks' and crystalline oxides' values were calculated beforehand in the DFT code, with the same PAW files. A threshold shift is the vacuum step of a blank, which is the same stack with a layer of HfO₂, less this stack's. In trials with P alone, no chain of bonds joined the silica to the hafnia in 3 of 16 cells. The shift of such a cell is that of two separate faces with the oxide between them, and not of a bonded gate stack.", "check_against_measurements": "This method missed its check: for six elements, differences between mean shifts were 0.32 V off, where 0.25 was allowed and predicting no change gives 0.44. That supports a large change's direction, and not its size. The other quantities are unchecked. No measured shift was compared for P. Measured with Y alone, in other stacks: −0.14 V for 0.1 nm of its oxide, and −0.22 V for 0.7 nm (Zheng et al., IEEE Transactions on Electron Devices, 2022).", "limits": "There is no silicon channel, gate metal or fixed charge, and the layer was put at the interface by hand. The potentials have no explicit long-range electrostatics. PET-MAD's energies favour large dipoles more than r²SCAN's do, so it probably exaggerates differences between layers. The slab's free faces can set its gap. The melt's height is fixed by an assumed volume for each oxide, which the added thickness mostly repeats.", "note": "This is one small glass. Its step scatters from glass to glass by 0.6 to 1.2 V, depending on the layer, so only the mean of many is a prediction. A state's shares are as the DFT code divides it among the atoms, and another division would give other shares.", "zero_of_the_shifts": "The blank only adds HfO₂ to HfO₂, which should shift nothing, yet its vacuum step lies 0.26 ± 0.05 V from that of the stack with no layer, for an unknown cause. So the zero of these shifts is unsure by about that much, and those from the blank were mostly more negative than the measured ones.", "threshold_shift_of_all_cells_V": {"mean": -0.339, "standard_error": 0.076, "cells": 128, "mean_from_the_stack_with_no_layer": -0.074}, "r2SCAN": {"vacuum_step_hafnia_less_silica_eV": -1.442, "slab_gap_eV": 3.326, "highest_filled_state_shares": {"O": 0.93, "Si": 0.07, "Hf": 0.0, "Y": 0.0, "P": 0.0}, "lowest_empty_state_shares": {"O": 0.4, "Si": 0.0, "Hf": 0.59, "Y": 0.01, "P": 0.0}, "threshold_shift_V": 0.668, "largest_force_left_eV_per_angstrom": 1.137, "dopants": {"P": {"effective_coordination_number": 3.96, "oxygen_bond_angstrom": 1.536, "share_of_its_oxygens_on_Si": 0.25, "share_of_its_oxygens_on_Hf": 0.25}, "Y": {"effective_coordination_number": 5.05, "oxygen_bond_angstrom": 2.245, "share_of_its_oxygens_on_Si": 0.36, "share_of_its_oxygens_on_Hf": 0.61}}, "Si_O_Si_bridges": 42, "oxygens_on_one_Si": 12, "O_O_bonds": 0}, "structure_from_the_learned_potentials": {"cell_angstrom": [10.5, 10.5, 30.0], "elements": "O O O O O O Si O O O O Si O Si O O O O O O Si Si O O O Si O O Si Si O O Si O O O Si Si O O O Si O Si O Si O O O O O Si Si Si O O Si Si O Si O Si O Si O O O Si O O O Si O O O Hf O O O Hf Hf Hf O O O Hf Hf O O O O O O O O O O O Hf O O Hf O Hf O Hf O O Hf Hf O O Hf O O Hf Hf Hf O O O O O Hf Hf Hf O O O O O O Hf O O O Hf Hf O O Hf Hf O O Y Y O O Y O Y O Y O O P O O O P O O O O Y O", "tags": "1000110101101101010001000110101111010011010010111001100011011011001000101211222212112122121222211111122121122121211221122221211112122112111222121111111111111111111111", "positions_angstrom": [[6.971, 5.494, 12.02], [0.661, 9.747, 8.408], [6.392, 0.08, 6.143], [7.056, 6.276, 8.033], [0.086, 9.477, 12.429], [6.584, 4.33, 9.796], [3.548, 4.322, 8.655], [10.323, 5.456, 13.501], [1.014, 5.761, 5.785], [1.999, 8.924, 10.786], [8.973, 3.694, 18.413], [2.032, 4.522, 6.084], [4.347, 6.559, 12.256], [6.537, 9.327, 10.186], [0.21, 8.219, 6.29], [8.621, 2.09, 9.683], [8.786, 9.761, 7.133], [3.556, 5.385, 9.892], [6.623, 9.384, 8.557], [3.448, 2.837, 9.302], [7.683, 5.137, 8.964], [7.927, 6.71, 11.46], [4.848, 4.446, 7.685], [6.923, 8.059, 6.207], [3.56, 4.6, 5.432], [10.472, 5.916, 9.739], [4.777, 4.017, 11.694], [0.083, 6.417, 8.196], [1.627, 10.125, 9.663], [8.781, 2.547, 8.157], [7.294, 7.949, 10.689], [2.301, 4.926, 12.277], [0.824, 8.187, 11.731], [1.592, 7.35, 12.904], [0.452, 0.403, 6.029], [9.228, 1.283, 12.104], [10.4, 6.648, 6.586], [6.131, 1.59, 6.71], [0.523, 4.563, 10.164], [8.755, 7.233, 12.725], [1.228, 3.154, 5.635], [1.43, 5.688, 13.416], [7.602, 1.926, 7.269], [0.953, 1.858, 6.596], [0.069, 7.287, 10.662], [5.069, 4.354, 6.078], [8.669, 5.884, 10.108], [5.09, 9.274, 10.812], [7.071, 2.69, 11.749], [2.431, 1.623, 7.205], [10.278, 2.245, 7.65], [0.154, 0.589, 12.036], [8.01, 1.544, 11.068], [3.51, 1.493, 8.398], [5.62, 2.829, 5.758], [5.017, 1.381, 7.864], [9.651, 3.27, 16.966], [6.343, 4.087, 11.391], [8.871, 6.285, 6.1], [3.712, 5.256, 11.528], [0.8, 0.69, 10.561], [7.275, 6.494, 6.441], [10.256, 4.617, 16.288], [9.136, 6.427, 14.175], [2.263, 4.556, 7.696], [8.531, 4.134, 8.025], [7.307, 0.131, 10.793], [10.399, 9.663, 6.962], [6.222, 5.468, 5.686], [3.064, 0.186, 9.207], [9.845, 7.4, 15.26], [7.186, 9.444, 7.022], [0.675, 6.645, 20.917], [4.094, 10.246, 24.556], [7.995, 9.02, 19.905], [9.482, 7.783, 20.432], [9.331, 2.6, 22.554], [7.591, 7.806, 24.51], [7.597, 10.249, 24.558], [5.842, 3.847, 24.138], [5.671, 2.857, 20.463], [7.593, 1.189, 23.033], [9.354, 6.637, 18.717], [5.795, 1.76, 18.802], [4.092, 2.553, 24.505], [0.772, 0.132, 19.136], [4.097, 6.433, 23.032], [9.344, 0.069, 22.744], [0.436, 9.131, 20.422], [4.091, 4.996, 24.564], [0.48, 2.334, 16.898], [2.337, 2.593, 22.553], [0.597, 4.993, 24.568], [9.339, 7.847, 22.553], [5.846, 0.07, 22.741], [7.53, 3.86, 20.473], [4.573, 6.554, 16.55], [4.557, 8.3, 14.44], [2.232, 2.881, 20.432], [0.656, 1.402, 20.942], [4.005, 3.987, 19.857], [5.846, 9.098, 24.13], [5.84, 2.597, 22.55], [3.907, 5.382, 18.116], [7.592, 4.998, 24.568], [9.409, 2.659, 20.39], [2.734, 2.202, 14.788], [0.587, 2.551, 24.509], [9.341, 3.848, 24.143], [4.081, 0.423, 18.864], [5.845, 5.318, 22.748], [4.028, 6.897, 20.921], [7.594, 6.436, 23.038], [4.11, 1.531, 20.9], [7.466, 1.381, 20.89], [2.348, 9.095, 24.131], [0.598, 6.43, 23.036], [7.4, 0.264, 19.174], [2.729, 9.668, 19.663], [2.353, 7.842, 22.546], [7.586, 2.555, 24.511], [4.101, 7.804, 24.504], [9.345, 5.321, 22.756], [2.284, 7.823, 20.393], [4.093, 1.184, 23.031], [7.855, 5.328, 19.169], [2.752, 7.071, 18.568], [7.754, 6.53, 20.858], [2.305, 1.617, 18.86], [0.602, 7.801, 24.503], [3.537, 0.526, 13.046], [2.345, 5.315, 22.746], [9.345, 9.1, 24.136], [5.59, 9.706, 19.436], [0.273, 9.426, 17.675], [0.595, 10.242, 24.561], [1.865, 3.71, 16.191], [3.684, 8.36, 16.205], [1.108, 1.348, 13.126], [2.342, 0.067, 22.742], [0.593, 1.183, 23.035], [2.343, 3.847, 24.138], [1.838, 7.909, 16.008], [5.846, 7.846, 22.546], [3.888, 8.75, 12.413], [4.946, 2.474, 15.339], [7.748, 5.913, 14.747], [9.392, 1.07, 19.133], [0.152, 9.409, 15.565], [8.396, 2.517, 16.201], [0.573, 6.57, 17.19], [7.658, 0.277, 17.162], [5.925, 7.762, 20.287], [9.068, 0.345, 15.096], [6.672, 1.176, 15.063], [7.952, 1.031, 15.847], [5.348, 4.138, 14.366], [4.029, 10.161, 17.052], [1.906, 4.884, 17.786], [2.397, 0.942, 13.944], [2.023, 10.286, 14.851], [2.032, 5.243, 14.849], [5.996, 5.861, 18.809], [3.856, 3.693, 16.854], [5.626, 6.144, 14.427], [0.522, 3.83, 20.286]]}, "structure_after_r2SCAN": {"cell_angstrom": [10.5, 10.5, 30.0], "elements": "O O O O O O Si O O O O Si O Si O O O O O O Si Si O O O Si O O Si Si O O Si O O O Si Si O O O Si O Si O Si O O O O O Si Si Si O O Si Si O Si O Si O Si O O O Si O O O Si O O O Hf O O O Hf Hf Hf O O O Hf Hf O O O O O O O O O O O Hf O O Hf O Hf O Hf O O Hf Hf O O Hf O O Hf Hf Hf O O O O O Hf Hf Hf O O O O O O Hf O O O Hf Hf O O Hf Hf O O Y Y O O Y O Y O Y O O P O O O P O O O O Y O", "tags": "1000110101101101010001000110101111010011010010111001100011011011001000101211222212112122121222211111122121122121211221122221211112122112111222121111111111111111111111", "positions_angstrom": [[7.045, 5.666, 11.987], [0.661, 9.747, 8.408], [6.392, 0.08, 6.143], [7.056, 6.276, 8.033], [0.195, 9.451, 12.403], [6.706, 4.364, 9.959], [3.548, 4.322, 8.655], [10.479, 5.337, 13.385], [1.014, 5.761, 5.785], [2.071, 8.911, 10.743], [9.401, 3.503, 18.013], [2.032, 4.522, 6.084], [4.367, 6.551, 12.184], [6.586, 9.349, 10.182], [0.21, 8.219, 6.29], [8.676, 2.081, 9.678], [8.786, 9.761, 7.133], [3.534, 5.497, 9.78], [6.623, 9.384, 8.557], [3.448, 2.837, 9.302], [7.683, 5.137, 8.964], [8.072, 6.784, 11.392], [4.848, 4.446, 7.685], [6.923, 8.059, 6.207], [3.56, 4.6, 5.432], [10.498, 5.881, 9.713], [4.75, 4.015, 11.448], [0.083, 6.417, 8.196], [1.651, 10.095, 9.632], [8.781, 2.547, 8.157], [7.489, 8.076, 10.697], [2.36, 4.885, 12.116], [0.92, 8.159, 11.661], [1.653, 7.308, 12.85], [0.452, 0.403, 6.029], [9.289, 1.261, 12.08], [10.4, 6.648, 6.586], [6.131, 1.59, 6.71], [0.5, 4.514, 10.144], [8.923, 7.208, 12.696], [1.228, 3.154, 5.635], [1.565, 5.628, 13.287], [7.602, 1.926, 7.269], [0.953, 1.858, 6.596], [0.142, 7.266, 10.62], [5.069, 4.354, 6.078], [8.727, 5.938, 10.045], [5.151, 9.192, 10.802], [7.129, 2.667, 11.772], [2.431, 1.623, 7.205], [10.278, 2.245, 7.65], [0.211, 0.575, 11.985], [8.055, 1.56, 11.058], [3.51, 1.493, 8.398], [5.62, 2.829, 5.758], [5.017, 1.381, 7.864], [10.094, 3.061, 16.6], [6.377, 4.121, 11.618], [8.871, 6.285, 6.1], [3.756, 5.281, 11.383], [0.782, 0.643, 10.492], [7.275, 6.494, 6.441], [10.761, 4.413, 16.016], [9.357, 6.334, 14.073], [2.263, 4.556, 7.696], [8.531, 4.134, 8.025], [7.292, 0.183, 10.777], [10.399, 9.663, 6.962], [6.222, 5.468, 5.686], [3.064, 0.186, 9.207], [10.192, 7.259, 15.113], [7.186, 9.444, 7.022], [1.248, 6.581, 20.432], [4.65, 10.158, 24.07], [8.504, 8.918, 19.507], [10.024, 7.677, 19.951], [9.887, 2.512, 22.069], [8.147, 7.718, 24.025], [8.152, 10.161, 24.073], [6.398, 3.759, 23.653], [6.24, 2.763, 20.004], [8.149, 1.101, 22.548], [9.904, 6.515, 18.258], [6.36, 1.652, 18.36], [4.648, 2.465, 24.02], [1.327, 0.118, 18.564], [4.653, 6.346, 22.547], [9.9, -0.018, 22.259], [0.96, 9.016, 19.751], [4.647, 4.909, 24.078], [0.922, 2.124, 16.616], [2.893, 2.505, 22.067], [1.153, 4.905, 24.082], [9.895, 7.759, 22.067], [6.402, -0.018, 22.255], [8.068, 3.781, 20.068], [5.083, 6.401, 16.175], [5.02, 8.236, 14.27], [2.752, 2.822, 19.957], [1.228, 1.314, 20.443], [4.575, 3.881, 19.406], [6.402, 9.01, 23.645], [6.396, 2.509, 22.064], [4.476, 5.206, 17.678], [8.148, 4.91, 24.082], [9.929, 2.542, 19.939], [3.009, 2.019, 14.589], [1.143, 2.463, 24.023], [9.897, 3.76, 23.657], [4.629, 0.377, 18.392], [6.401, 5.23, 22.263], [4.558, 6.803, 20.411], [8.15, 6.349, 22.552], [4.662, 1.433, 20.424], [8.006, 1.28, 20.421], [2.903, 9.007, 23.645], [1.154, 6.343, 22.55], [7.925, 0.142, 18.715], [3.274, 9.634, 19.213], [2.909, 7.754, 22.06], [8.142, 2.467, 24.025], [4.657, 7.716, 24.018], [9.901, 5.233, 22.27], [2.831, 7.778, 19.902], [4.649, 1.096, 22.545], [8.385, 5.215, 18.72], [3.31, 7.049, 18.02], [8.296, 6.425, 20.383], [2.883, 1.616, 18.341], [1.158, 7.714, 24.017], [3.966, 0.909, 12.621], [2.901, 5.227, 22.26], [9.9, 9.012, 23.65], [6.108, 9.555, 18.856], [0.899, 9.522, 17.04], [1.151, 10.154, 24.076], [2.312, 3.53, 15.941], [4.112, 8.205, 16.051], [1.327, 1.36, 12.92], [2.898, -0.021, 22.256], [1.149, 1.095, 22.55], [2.899, 3.759, 23.653], [2.328, 7.81, 15.509], [6.402, 7.758, 22.06], [3.982, 8.742, 12.438], [5.361, 2.434, 14.5], [8.04, 5.784, 14.764], [9.902, 0.93, 18.689], [0.629, 9.227, 14.973], [8.879, 2.359, 15.756], [1.15, 6.418, 16.77], [8.096, 0.118, 16.707], [6.471, 7.656, 19.802], [9.464, 0.171, 14.66], [7.078, 1.085, 14.645], [8.371, 0.894, 15.409], [5.984, 4.079, 13.513], [4.4, 10.101, 16.614], [2.483, 4.686, 17.539], [2.73, 0.963, 13.476], [2.53, 10.031, 14.003], [2.283, 5.18, 14.685], [6.53, 5.724, 18.368], [4.436, 3.648, 16.233], [5.99, 6.155, 14.109], [1.022, 3.737, 19.834]]}, "run_times": ["melt and quench of 2 cells with the learned potential PET-MAD, 64 runs (166 atoms): 2,109 to 5,119 s each on 4 vCPUs (AMD EPYC, Intel Xeon).", "r²SCAN relaxation, 128 runs (166 atoms): 110 to 1,414 s each on 16 vCPUs (AMD EPYC, Intel Xeon).", "HSE06 single point, 4 runs (166 atoms): 738 to 1,141 s each on 16 vCPUs (Intel Xeon)."]}